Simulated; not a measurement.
{"formula": "Ca2Rh4Sn3Sb", "space_group": "P-4m2", "property": "plasma frequency and Fermi velocity", "method": {"name": "r²SCAN", "program": "The DFT code and BoltzTraP2 26.3.1", "known_error": "In our tests on 28 metals, its plasma frequencies missed the measured ones by 13% in the median and were mostly too high, most of all in the magnets Fe and FeSn, at 1.7 and 2.6 times the measured."}, "notes": ["BoltzTraP2 interpolated the bands from 252 irreducible k-points. The sums over the Fermi surface are at 300 K, without spin–orbit coupling. The plasma frequency is Drude's, unscreened. All electrons are taken to have one mean free path λ, which isn't calculated. Correlations that make electrons heavier are left out."], "values": {"plasma_frequency_eV": 3.61, "rms_fermi_velocity_1e5_m_per_s": 4.72, "resistivity_times_mean_free_path_1e-16_ohm_m2": 19.2, "lowest_plasma_frequency_eV": 2.65, "highest_plasma_frequency_eV": 4.0, "resistivity_times_mean_free_path_along_best_axis_1e-16_ohm_m2": 15.4, "resistivity_times_mean_free_path_along_worst_axis_1e-16_ohm_m2": 37.9}, "structure": {"cell": {"a": 4.479, "c": 10.642}, "sites": [["Ca", "2g", 0, 0.5, 0.2426], ["Rh", "1a", 0, 0, 0], ["Rh", "1b", 0.5, 0.5, 0], ["Rh", "2g", 0, 0.5, 0.6286], ["Sn", "1c", 0.5, 0.5, 0.5], ["Sn", "2g", 0, 0.5, 0.8725], ["Sb", "1d", 0, 0, 0.5]], "relaxed_in": "r²SCAN", "starting_structure": "a calculated one from the Alexandria database"}, "ground_state": {"method": "r²SCAN", "program": "dft", "energy_above_hull_meV_per_atom": 33, "magnetic_order": "none"}, "notes_on_the_results": {"notes": ["The plasma frequency is 4.00 eV in the ab plane and 2.65 along c, with a root mean square of 3.61. On their own k-mesh, these sums have 0.48 states per eV and atom at the Fermi level.", "The resistivity times λ is 15.4 × 10⁻¹⁶ Ω m² in the ab plane and 37.9 along c, with a harmonic mean of 19.2."]}, "run_times": {"this_property": ["r²SCAN single point with band energies (10 atoms, 216 k-points, bands at 50 k-points): 28 s on 4 vCPUs (AMD EPYC).", "r²SCAN single point with band energies, 4 runs (10 atoms, 216 k-points): from 18 s (bands at 105 k-points) to 36 s (bands at 320 k-points) on 16 vCPUs (AMD EPYC), summing to 1.9 min.", "BoltzTraP2, band interpolation and Boltzmann transport, 3 runs (10 atoms): from 5 s (9 bands, 50 irreducible k-points) to 9 s (11 bands, 252 irreducible k-points) on 4 vCPUs (AMD EPYC), summing to 21 s.", "Together these used 33 vCPU-minutes."]}}